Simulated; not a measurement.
{"formula": "RbGe", "space_group": "I4_1/acd", "property": "refractive index and optical absorption", "method": {"name": "r²SCAN by independent particles, moved to HSE06's gap, without excitons, local fields, phonons or spin–orbit coupling", "program": "dft", "known_error": "In our tests on 54 crystals with direct gaps over 1.2 eV, it missed the refractive index measured below the gap by 3% on average, while Abbe numbers were about a quarter too high, and absorption near the edge was often only half the measured."}, "notes": ["The onsets share the error of HSE06's gap. In our tests on 150 semiconductors to which it gave 1 to 4 eV, HSE06 missed the measured gap by 0.3 eV on average, and was up to about 1 eV too narrow in ionic ones.", "The remaining notes are on the crystal's structure and ground state.", "A real form can lie above another if it is made at high pressure or temperature. DFT can also misrank two forms, as r²SCAN puts rutile above anatase, and hcp Co above bcc.", "The gap in r²SCAN is typically 20 to 30% too narrow, by our tests."], "caution": "Some of these results are doubtful; see the notes after them.", "values": {"refractive_index_at_long_wavelengths": 2.8, "electronic_permittivity": 7.81, "refractive_index_at_589_nm": 3.72, "refractive_index_at_589_nm_by_polarisation": {"across c": 3.71, "along c": 3.73}, "birefringence_at_long_wavelengths": 0.018, "birefringence_at_589_nm": 0.024, "abbe_number": null, "onset_of_direct_absorption_at_1_per_μm_eV": 1.79, "onset_above_band_gap_eV": 0.3, "onset_of_direct_absorption_at_10_per_μm_eV": 2.03, "direct_absorption_at_589_nm_per_μm": 15, "efficiency_of_an_ideal_solar_cell_0.5_μm_thick_by_direct_absorption_percent": 21.7}, "structure": {"origin_choice": 2, "cell": {"a": 11.1, "c": 18.075}, "sites": [["Rb", "16e", 0.143, 0, 0.25], ["Rb", "16f", 0.1208, 0.3708, 0.125], ["Ge", "32g", 0.0611, 0.1513, 0.425]], "relaxed_in": "r²SCAN", "starting_structure": "a calculated one from the Materials Project"}, "ground_state": {"method": "r²SCAN", "program": "dft", "energy_above_hull_meV_per_atom": 10, "magnetic_order": "none"}, "notes_on_the_results": {"notes": ["Every transition is moved up by 0.22 eV, which makes the least direct gap 1.76 eV, as in HSE06. The band gap in HSE06 is 1.49 eV, and without phonons nothing is absorbed between the two.", "The transition across r²SCAN's least direct gap, at Γ, is allowed: its Kane energy 2|p|²/m is 1.09 eV, as a mean over polarisations (0.00 across c and 3.3 along c).", "Up to 9 eV, the mean ε₂, smoothed by 0.1 eV, has a peak of 14 at 3.0 eV.", "Light of 589 nm lies above the direct gap, so the index there is the real part of a complex one, which we haven't tested and which can change fast with the wavelength. The mean index rises by 0.1800 from 656 to 486 nm, for an Abbe number of 15.0, which doesn't count, since the crystal absorbs at or near those wavelengths.", "Sunlight (AM1.5G) offers 29.5 mA/cm² above the band gap of 1.49 eV, of which a film 500 nm thick on a mirror, with no reflection at its front, absorbs 20.0 by direct transitions. With only the radiative loss of a perfect absorber with that gap, a film's efficiency would be 21.7%.", "The remaining notes are on the crystal's structure and ground state.", "The crystal lies 10 meV per atom above another structure of this formula, a measured one (COD 8102918) in space group P-43n."]}, "run_times": {"this_property": ["HSE06 single point with band energies (32 atoms, 2×2×2 k-mesh, bands at 2 k-points): 44 s on 32 vCPUs (Intel Xeon).", "r²SCAN single point with independent-particle optics (32 atoms, 16 k-points, 373 bands, k·p interpolation between the k-points): 4.8 min on 4 vCPUs (Intel Xeon).", "r²SCAN single point with independent-particle optics (32 atoms, 16 k-points, 1 k-point for the optics, 64 empty bands): 94 s on 4 vCPUs (Intel Xeon).", "Together these used 49 vCPU-minutes."]}}